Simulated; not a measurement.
{"formula": "GaAl3P4", "space_group": "P-43m", "property": "a dopant's or impurity's charge states, levels and formation energy", "of": {"defect": "interstitial Mo"}, "series": ["Guests between the atoms in GaAl3P4 (P-43m)", "Mo between the atoms in different crystals"], "results": {"r²SCAN": {"method": {"name": "r²SCAN supercell at one k-point, searched from several starting structures in PBEsol, corrected for its size, and set against HSE06's band edges, with the energies of the states that are stable or nearly so from a larger supercell of 96 atoms", "program": "VASP 6.6.1 for the supercells and the alignment of the band edges, and our DFT code for the host's permittivities, gap in HSE06 and competing phases, with our own scripts for the search, the relaxations and the size correction", "known_error": "As it's run here, against 10 measured levels of interstitials (all in Si or Ge), this method was 0.08 eV off on average, or 7% of the gap (18% at worst), where guessing mid-gap is 27% off. Any that it didn't find in the gap (2) count as at its edge. That passed our mark. As it's run here, against 33 measured levels of 4d and 5d metals on a site (21 in Si or Ge), this method was 0.18 eV off on average, or 14% of the gap (35% at worst), and mostly too high, where guessing mid-gap is 26% off. Any that it didn't find in the gap (5) count as at its edge. That passed our mark. The tests of the method as it's run here weren't blind: the calculation, and our rules for which values count, were refined after results on those cases had been seen, though nothing was fitted to them. Formation energies were checked only for 8 interstitial 3d metals in Si, and were 0.43 eV (16%) from measured ones on average, and mostly too low.", "formation_energies": "They are VASP's, all lowered by 0.03 eV, which is our DFT code's difference from it on single points at a charge of +1, each with its own elements. That is because VASP's PAW files here are lighter."}, "values": {"host_band_gap_in_HSE06_eV": 2.31, "stable_charges": [3, 2, 1, 0], "further_charges_may_be_stable": true, "transition_levels": [{"charges": "+3/+2", "above_valence_band_eV": 0.05, "below_conduction_band_eV": 2.25}, {"charges": "+2/+1", "above_valence_band_eV": 0.58, "below_conduction_band_eV": 1.72}, {"charges": "+1/0", "above_valence_band_eV": 1.15, "below_conduction_band_eV": 1.15}], "formation_energy_with_fermi_level_at_valence_band_top_eV": {"+3": 1.67, "+2": 1.72, "+1": 2.31, "0": 3.46}, "formation_energy_with_fermi_level_in_mid_gap_eV": 3.46, "growth_for_these_energies": {"favours_the_defect": "most", "chemical_potentials_from_elements_at_0_K_eV": {"Mo": -0.47}, "in_equilibrium_with": ["solid MoGa₄ (structure by analogy)", "solid GaP from the Materials Project", "solid MoP from the Materials Project"]}, "unpaired_electrons": {"+3": 3, "+2": 2, "+1": 1, "0": 0}, "capture_of_a_carrier": {"charge_before": 0, "captures": "hole", "zero_phonon_line_eV": 1.15, "relaxation_energy_eV": 0.18, "mean_phonon_energy_meV": 41, "huang_rhys_factor": 4.3, "classical_barrier_to_nonradiative_capture_eV": 1.35, "emission_peak_if_radiative_eV": 0.98, "emission_width_at_300_K_eV": 0.25}}, "bader_charges": {"method": "Bader's partition of r²SCAN's density in our DFT code, on VASP's structures and spins, in units of e. They are usually much smaller than formal charges.", "by_the_cell's_charge": {"+3": {"guest": 0.8, "nearest_neighbours": [{"element": "Ga", "count": 1, "mean_charge": 0.87, "in_the_perfect_crystal": 0.93}, {"element": "Al", "count": 3, "mean_charge": 2.21, "in_the_perfect_crystal": 2.21}, {"element": "P", "count": 6, "mean_charge": -1.73, "in_the_perfect_crystal": -1.89}]}, "+2": {"guest": 0.53, "nearest_neighbours": [{"element": "Ga", "count": 1, "mean_charge": 0.85, "in_the_perfect_crystal": 0.93}, {"element": "Al", "count": 3, "mean_charge": 2.21, "in_the_perfect_crystal": 2.21}, {"element": "P", "count": 6, "mean_charge": -1.78, "in_the_perfect_crystal": -1.89}]}, "+1": {"guest": 0.22, "nearest_neighbours": [{"element": "Ga", "count": 1, "mean_charge": 0.83, "in_the_perfect_crystal": 0.93}, {"element": "Al", "count": 3, "mean_charge": 2.22, "in_the_perfect_crystal": 2.21}, {"element": "P", "count": 6, "mean_charge": -1.82, "in_the_perfect_crystal": -1.89}]}, "0": {"guest": -0.05, "nearest_neighbours": [{"element": "Ga", "count": 1, "mean_charge": 0.8, "in_the_perfect_crystal": 0.93}, {"element": "Al", "count": 3, "mean_charge": 2.23, "in_the_perfect_crystal": 2.21}, {"element": "P", "count": 6, "mean_charge": -1.86, "in_the_perfect_crystal": -1.89}]}}}, "second_code": {"method": "Our DFT code repeated the stable states in r²SCAN as single points on VASP's structures and spins, with its own PAW files and its own energies of the elements. It then searched each for a lower electronic state, with the spin free and the atoms held. The structures, the band edges, any change in a larger supercell and any hydrogen-like estimate are taken from the first calculation, so those aren't checked.", "levels_above_valence_band": {"(+3/+2)": {"VASP_eV": 0.05, "dft_eV": 0.06, "difference_as_percent_of_the_gap": 0.3}, "(+2/+1)": {"VASP_eV": 0.58, "dft_eV": 0.59, "difference_as_percent_of_the_gap": 0.3}, "(+1/0)": {"VASP_eV": 1.15, "dft_eV": 1.16, "difference_as_percent_of_the_gap": 0.0}}, "formation_energy_from_the_elements_in_mid_gap": {"VASP_eV": 3.02, "dft_eV": 2.99, "difference_as_percent": -1.0}, "search_by_charge": {"+3": "It found no state more than 0.05 eV lower.", "+2": "It found no state more than 0.05 eV lower.", "+1": "It found no state more than 0.05 eV lower.", "0": "It found no state more than 0.05 eV lower."}}, "g0w0": {"method": "Our DFT code ran G₀W₀ from r²SCAN, without spin–orbit coupling, on the host's own cell, with a k-mesh of 3×3×3, and on the defect's closed shells, with the supercell's 48 sites and one k-point. A closed shell's quasiparticle gives the level with the atoms held, and our own code corrects that for the cell's size, taking its charge as a point. VASP's energy of the relaxation that follows is added where an electron leaves, and subtracted where one arrives. A level that takes several electrons at once is the mean of its steps. These levels weren't converged in the cell's size or checked against measurements, and a d or f level can depend strongly on the functional from which G₀W₀ starts.", "host's_gap_eV": 2.62, "levels": {"(+1/0)": {"r²SCAN's_level_as_percent_of_HSE06's_gap": 50, "G₀W₀'s_level_above_its_valence_band_eV": 1.26, "as_percent_of_its_gap": 48, "steps": [{"from_charge": 0, "to_charge": 1, "G₀W₀'s_level_with_the_atoms_held_eV": 1.14, "r²SCAN's_relaxation_energy_eV": 0.18, "change_in_a_larger_supercell_eV": -0.05}]}}}}, "HSE06": {"method": {"name": "HSE06 supercell at one k-point, with the atoms relaxed from where r²SCAN left them after a search in PBEsol, and corrected for its size, with r²SCAN's changes of energy in a larger supercell of 96 atoms", "program": "Our DFT code, after the semilocal runs in VASP 6.6.1, with our own scripts for the search, the relaxations and the size correction", "known_error": "As it's run here, against 9 measured levels of interstitials (all in Si or Ge), this method was 0.13 eV off on average, or 12% of the gap (28% at worst), where guessing mid-gap is 26% off. Any that it didn't find in the gap (2) count as at its edge. That missed our pass mark, since it lacked over a fifth of the levels. It gave no value for 1 more. As it's run here, against 33 measured levels of 4d and 5d metals on a site (21 in Si or Ge), this method was 0.12 eV off on average, or 10% of the gap (32% at worst), and mostly too high, where guessing mid-gap is 26% off. Any that it didn't find in the gap (6) count as at its edge. That passed our mark. The tests of the method as it's run here weren't blind: the calculation, and our rules for which values count, were refined after results on those cases had been seen, though nothing was fitted to them."}, "values": {"host_band_gap_eV": 2.31, "stable_charges": [2, 1, 0], "further_charges_may_be_stable": true, "transition_levels": [{"charges": "+2/+1", "above_valence_band_eV": 0.56, "below_conduction_band_eV": 1.75}, {"charges": "+1/0", "above_valence_band_eV": 1.15, "below_conduction_band_eV": 1.15}], "capture_of_a_carrier": {"charge_before": 0, "captures": "hole", "zero_phonon_line_eV": 1.15, "relaxation_energy_eV": 0.16, "mean_phonon_energy_meV": 45, "huang_rhys_factor": 3.5, "classical_barrier_to_nonradiative_capture_eV": 1.57, "emission_peak_if_radiative_eV": 1.0, "emission_width_at_300_K_eV": 0.24}}}, "DD-RSH-CAM": {"method": {"name": "DD-RSH-CAM supercell at one k-point, with the atoms relaxed from where r²SCAN left them after a search in PBEsol, and corrected for its size, with r²SCAN's changes of energy in a larger supercell of 96 atoms", "program": "Our DFT code, after the semilocal runs in VASP 6.6.1, with our own scripts for the search, the relaxations and the size correction", "known_error": "As it's run here, against 9 measured levels of interstitials (all in Si or Ge), this method was 0.23 eV off on average, or 20% of the gap (54% at worst), and mostly too high, where guessing mid-gap is 26% off. Any that it didn't find in the gap (2) count as at its edge. That missed our pass mark, since it lacked over a fifth of the levels. It gave no value for 1 more. As it's run here, against 31 measured levels of 4d and 5d metals on a site (21 in Si or Ge), this method was 0.17 eV off on average, or 13% of the gap (32% at worst), and mostly too high, where guessing mid-gap is 25% off. Any that it didn't find in the gap (6) count as at its edge. That passed our mark. It gave no value for 2 more. The tests of the method as it's run here weren't blind: the calculation, and our rules for which values count, were refined after results on those cases had been seen, though nothing was fitted to them."}, "values": {"host_band_gap_eV": 2.46, "stable_charges": [3, 2, 1, 0], "further_charges_may_be_stable": true, "transition_levels": [{"charges": "+3/+2", "above_valence_band_eV": 0.15, "below_conduction_band_eV": 2.31}, {"charges": "+2/+1", "above_valence_band_eV": 0.7, "below_conduction_band_eV": 1.76}, {"charges": "+1/0", "above_valence_band_eV": 1.28, "below_conduction_band_eV": 1.18}], "capture_of_a_carrier": {"charge_before": 0, "captures": "hole", "zero_phonon_line_eV": 1.28, "relaxation_energy_eV": 0.16, "mean_phonon_energy_meV": 45, "huang_rhys_factor": 3.7, "classical_barrier_to_nonradiative_capture_eV": 1.89, "emission_peak_if_radiative_eV": 1.12, "emission_width_at_300_K_eV": 0.24}}}}, "agreement": "The functionals r²SCAN, HSE06 and DD-RSH-CAM agree that this defect can turn positive (a donor level), but not on its charges: in r²SCAN and DD-RSH-CAM it is stable at a charge of +3, +2, +1 and 0; in HSE06 at +2, +1 and 0. A level counts here however deep it is, and needn't dope the crystal. Further charges may be stable in each. Of the levels that can be compared, (+2/+1) differs most: r²SCAN, HSE06 and DD-RSH-CAM put it 25%, 24% and 28% of the way up their gaps, and differ by 4% of the gap. These results aren't independent: the hybrids start from r²SCAN's structures and spins, or from each other's, and try no other charge, and r²SCAN takes HSE06's band edges.", "formation_energy_from_the_elements_in_mid_gap": {"about": "The guest comes from its element at 0 K, and any atom that it replaces returns to its own, so no compound limits their chemical potentials. The Fermi level is in the middle of HSE06's gap, and each method has its own lowest charge there. The elements have r²SCAN's structures and magnetic orders in each method, but for weak moments and moves worth under 0.05 eV, and any change that r²SCAN found in a larger supercell is added in each. Unless it's noted otherwise, the r²SCAN and rev-vdW-DF2 values are VASP's, shifted by our DFT code's difference from it on single points in r²SCAN. The HSE06 value comes from the same code and supercells as its levels, with no dispersion forces. The rev-vdW-DF2 value comes from single points in VASP on r²SCAN's structures and spins, at each charge within 0.5 eV of the lowest in r²SCAN. HSE06's and rev-vdW-DF2's formation energies haven't been checked against measurements. The charge in mid-gap is +1 in r²SCAN, +1 in HSE06, 0 in rev-vdW-DF2. HSE06's value rests on elemental Mo, and a hybrid is poorly suited to a metal with partly filled d bands.", "r²SCAN": {"program": "VASP, shifted towards our DFT code", "charge": 1, "energy_eV": 2.99}, "HSE06": {"program": "our DFT code", "charge": 1, "energy_eV": 2.84, "by_charge_with_fermi_level_at_valence_band_top_eV": {"+2": 1.13, "+1": 1.69, "0": 2.84}}, "rev-vdW-DF2": {"program": "VASP, shifted towards our DFT code", "charge": 0, "energy_eV": 3.03}, "agreement": {"on_the_sign": "they agree", "spread_eV": 0.19, "spread_as_percent_of_the_mean_size": 6}}, "explaining_quantities": {"about": "These are for the first supercell, and the charges that came out stable, except those whose energy is only an estimate. Each functional relaxes from the last one's structure, and stops once it's predicted to gain under 8 meV more (16 in r²SCAN, after its first step), so distances may be a few hundredths of an Å off its own minimum, or still the last one's. One k-point can split bonds that should be equal, by as much as 6% for a soft centre in a narrow gap, and so a splitting of that size doesn't show a real distortion. A guest's move off its site may be false too. Orbitals are Kohn–Sham ones at the supercell's one k-point, which misses the band edges, and count from that functional's own valence-band top with no correction for the cell's charge, so they aren't transition levels. The nearest atoms needn't all be bonded.", "host_band_edges_on_r²SCAN's_structure_with_the_mean_potentials_aligned": {"r²SCAN": {"valence_band_top_eV": 0.0, "conduction_band_bottom_eV": 1.94}, "HSE06": {"valence_band_top_eV": -0.29, "conduction_band_bottom_eV": 2.02}}, "host_static_permittivity_in_r²SCAN_principal_values": [10.0, 10.0, 10.0], "r²SCAN": {"moments_and_shares": "within VASP's atomic spheres", "by_charge": {"+3": {"nearest_atoms_Å": {"Ga": [2.61], "Al": [2.62, 2.63, 2.64], "P": [2.68, 2.68, 2.69, 2.69, 2.69, 2.69]}, "largest_move_of_a_host_atom_Å": 0.26, "the_cell's_moment_μB": 3, "moment_on_the_guest_μB": 2.07, "highest_filled_orbital": {"eV": -0.51, "percent_on_the_guest": 39}, "lowest_empty_orbital": {"eV": 0.63, "percent_on_the_guest": 74}}, "+2": {"nearest_atoms_Å": {"Ga": [2.54], "Al": [2.56, 2.61, 2.62], "P": [2.66, 2.68, 2.69, 2.7, 2.72, 2.77]}, "largest_move_of_a_host_atom_Å": 0.24, "the_cell's_moment_μB": 2, "moment_on_the_guest_μB": 1.39, "highest_filled_orbital": {"eV": 0.33, "percent_on_the_guest": 72}, "lowest_empty_orbital": {"eV": 0.89, "percent_on_the_guest": 76}}, "+1": {"nearest_atoms_Å": {"Ga": [2.52], "Al": [2.55, 2.55, 2.55], "P": [2.7, 2.7, 2.7, 2.7, 2.74, 2.76]}, "largest_move_of_a_host_atom_Å": 0.19, "the_cell's_moment_μB": 1, "moment_on_the_guest_μB": 0.7, "highest_filled_orbital": {"eV": 0.59, "percent_on_the_guest": 74}, "lowest_empty_orbital": {"eV": 1.23, "percent_on_the_guest": 74}}, "0": {"nearest_atoms_Å": {"Ga": [2.48], "Al": [2.51, 2.52, 2.52], "P": [2.72, 2.72, 2.73, 2.73, 2.73, 2.73]}, "largest_move_of_a_host_atom_Å": 0.15, "the_cell's_moment_μB": 0, "highest_filled_orbital": {"eV": 0.93, "percent_on_the_guest": 73}, "lowest_empty_orbital": {"eV": 2.4, "percent_on_the_guest": 20}}}}, "HSE06": {"moments_and_shares": "Hirshfeld's and Voronoi's, in our DFT code", "by_charge": {"+2": {"nearest_atoms_Å": {"Al": [2.56, 2.63, 2.64], "Ga": [2.57], "P": [2.65, 2.66, 2.68, 2.68, 2.7, 2.74]}, "largest_move_of_a_host_atom_Å": 0.26, "the_cell's_moment_μB": 2, "moment_on_the_guest_μB": 1.37, "highest_filled_orbital": {"eV": 0.21, "percent_on_the_guest": 46}, "lowest_empty_orbital": {"eV": 1.49, "percent_on_the_guest": 44}}, "+1": {"nearest_atoms_Å": {"Ga": [2.55], "Al": [2.56, 2.57, 2.57], "P": [2.67, 2.67, 2.68, 2.68, 2.72, 2.74]}, "largest_move_of_a_host_atom_Å": 0.21, "the_cell's_moment_μB": 1, "moment_on_the_guest_μB": 0.68, "highest_filled_orbital": {"eV": 0.53, "percent_on_the_guest": 46}, "lowest_empty_orbital": {"eV": 1.87, "percent_on_the_guest": 45}}, "0": {"nearest_atoms_Å": {"Ga": [2.5], "Al": [2.52, 2.53, 2.53], "P": [2.71, 2.71, 2.71, 2.71, 2.72, 2.72]}, "largest_move_of_a_host_atom_Å": 0.16, "the_cell's_moment_μB": 0, "highest_filled_orbital": {"eV": 0.89, "percent_on_the_guest": 45}, "lowest_empty_orbital": {"eV": 2.79, "percent_on_the_guest": 3}}}}, "DD-RSH-CAM": {"moments_and_shares": "Hirshfeld's and Voronoi's, in our DFT code", "by_charge": {"+3": {"nearest_atoms_Å": {"Al": [2.64, 2.65, 2.65], "Ga": [2.64], "P": [2.66, 2.67, 2.67, 2.67, 2.67, 2.68]}, "largest_move_of_a_host_atom_Å": 0.29, "the_cell's_moment_μB": 3, "moment_on_the_guest_μB": 2.14, "highest_filled_orbital": {"eV": -0.63, "percent_on_the_guest": 6}, "lowest_empty_orbital": {"eV": 1.5, "percent_on_the_guest": 42}}, "+2": {"nearest_atoms_Å": {"Al": [2.56, 2.63, 2.64], "Ga": [2.58], "P": [2.65, 2.66, 2.67, 2.68, 2.7, 2.74]}, "largest_move_of_a_host_atom_Å": 0.26, "the_cell's_moment_μB": 2, "moment_on_the_guest_μB": 1.42, "highest_filled_orbital": {"eV": 0.2, "percent_on_the_guest": 46}, "lowest_empty_orbital": {"eV": 1.78, "percent_on_the_guest": 41}}, "+1": {"nearest_atoms_Å": {"Al": [2.55, 2.56, 2.56], "Ga": [2.56], "P": [2.68, 2.68, 2.68, 2.68, 2.72, 2.74]}, "largest_move_of_a_host_atom_Å": 0.21, "the_cell's_moment_μB": 1, "moment_on_the_guest_μB": 0.71, "highest_filled_orbital": {"eV": 0.49, "percent_on_the_guest": 45}, "lowest_empty_orbital": {"eV": 2.13, "percent_on_the_guest": 43}}, "0": {"nearest_atoms_Å": {"Ga": [2.51], "Al": [2.52, 2.53, 2.53], "P": [2.7, 2.7, 2.71, 2.71, 2.72, 2.72]}, "largest_move_of_a_host_atom_Å": 0.16, "the_cell's_moment_μB": 0, "highest_filled_orbital": {"eV": 0.83, "percent_on_the_guest": 44}, "lowest_empty_orbital": {"eV": 2.96, "percent_on_the_guest": 3}}}}}, "structure": {"host": {"relaxed_in": "r²SCAN", "relaxed_by": "our DFT code", "cell": {"a": 5.473}, "sites": [["Ga", "1a", 0, 0, 0], ["Al", "3c", 0, 0.5, 0.5], ["P", "4e", 0.2502, 0.2502, 0.2502]], "starting_structure": "an ordered model of a disordered alloy, made by putting other elements into a structure from the Materials Project or the Crystallography Open Database and relaxing it with the learned potential PET-OMat"}, "defect_in_r²SCAN": {"supercell_vectors_Å": [[-5.473, -5.473, 5.473], [-5.473, 5.473, 5.473], [-5.473, 0.0, -10.945]], "the_16_nearest_atoms_from_the_guest_by_charge_Å": {"+3": [["Ga", 1.49, -1.52, -1.51], ["Al", -1.52, -1.49, 1.53], ["Al", 1.5, 1.53, 1.53], ["Al", -1.55, 1.53, -1.49], ["P", 2.68, 0.01, 0.03], ["P", -0.06, 0.01, -2.68], ["P", -0.02, 2.69, 0.02], ["P", -2.69, -0.01, 0.01], ["P", -0.02, -2.69, 0.02], ["P", 0.02, 0.0, 2.69], ["Al", 1.34, 1.37, -4.1], ["Al", 1.38, -4.08, 1.41], ["Al", 4.11, 1.37, -1.34], ["Al", -1.42, -4.08, -1.38], ["Al", 4.08, -1.39, 1.41], ["Ga", 1.35, 4.13, -1.34]], "+2": [["Ga", 1.41, -1.53, -1.46], ["Al", -1.45, -1.5, 1.49], ["Al", 1.46, 1.51, 1.55], ["Al", -1.53, 1.51, -1.5], ["P", 2.66, 0.02, 0.05], ["P", -0.03, 2.68, 0.02], ["P", -2.69, 0.01, 0.0], ["P", -0.07, 0.02, -2.7], ["P", 0.01, 0.01, 2.72], ["P", -0.04, -2.77, 0.04], ["Al", 4.08, 1.37, -1.33], ["Al", 1.34, 1.37, -4.08], ["Al", 4.06, -1.38, 1.41], ["Ga", 1.33, 4.11, -1.34], ["Al", -1.43, -1.39, -4.09], ["Ga", -4.11, -1.39, -1.37]], "+1": [["Ga", 1.42, -1.51, -1.44], ["Al", -1.46, -1.49, 1.46], ["Al", -1.47, 1.51, -1.43], ["Al", 1.44, 1.51, 1.47], ["P", 2.7, 0.02, 0.04], ["P", -0.06, 0.02, -2.7], ["P", 0.01, 0.01, 2.7], ["P", -2.7, 0.0, 0.01], ["P", -0.02, 2.74, 0.02], ["P", -0.04, -2.76, 0.04], ["Al", 1.33, 1.38, -4.07], ["Al", 4.07, -1.38, 1.38], ["Al", 4.09, 1.38, -1.33], ["Al", -1.4, -1.38, -4.08], ["Ga", -4.1, -1.39, -1.35], ["Al", -1.36, 1.36, 4.11]], "0": [["Ga", 1.43, -1.43, -1.44], ["Al", -1.46, -1.42, 1.47], ["Al", -1.47, 1.47, -1.43], ["Al", 1.44, 1.47, 1.46], ["P", -0.04, -2.72, 0.05], ["P", -2.72, 0.02, 0.02], ["P", -0.02, 2.73, 0.03], ["P", 0.0, 0.02, 2.73], ["P", 2.73, 0.05, 0.05], ["P", -0.06, 0.05, -2.73], ["Al", -1.39, -4.07, -1.35], ["Al", 1.36, -4.07, 1.39], ["Al", 1.34, 1.39, -4.08], ["Al", 4.07, -1.35, 1.4], ["Al", 4.09, 1.39, -1.33], ["Ga", -4.1, -1.35, -1.35]]}}}, "notes": {"on all the methods": ["Charges from +6 to 0 were calculated, in a supercell of 48 atoms whose images lie 9.5 Å apart. There, at one mean-value k-point, away from Γ, VASP relaxed 140 defect structures with PBEsol, and then, with r²SCAN, the best at each charge that the defect held. A relaxation stops, often at its first step in the second functional, once it is predicted to gain under 4 meV more in the first or 8 meV in the second (16 after its first step), and that gain is counted. One that runs out of steps may have up to 50 meV left. The size correction (after Kumagai and Oba) uses a static permittivity of 10.0. Of the structures in PBEsol, 88 began from random places, at charges of +3, +2, +1 and 0. An earlier best structure at each such charge was also relaxed further in PBEsol, towards a tolerance of 0.2 meV. Where PBEsol left other forms near the best there, the lowest few were relaxed in r²SCAN too. Last, one in PBEsol began from the best structure of a nearby charge. That stage found no clearly lower state that is counted.", "Only its likeliest places and some random ones were calculated, so a lower one may have been missed.", "A guest that takes a host atom's site, and leaves that atom between the others, can count as this defect too, but the search often misses such forms. The values aren't compared with those of the two as separate defects, which may cost less.", "Only the nearest neighbours are listed, so longer bonds may be left out.", "Every value leaves out spin–orbit coupling, which in r²SCAN narrows the host's gap by 0.02 eV (1%).", "The host was relaxed with its symmetry kept. On a coarser k-mesh that both codes took, VASP's gap with the supercell's PAW files differs from our DFT code's in HSE06 by +0.003 eV (+0.1%), and in DD-RSH-CAM by +0.009 eV (+0.4%).", "DD-RSH-CAM's share of exact exchange comes from the electronic permittivity in r²SCAN, and wasn't made self-consistent. Fitted to the screening in the random-phase approximation on r²SCAN's bands, its inverse range is 1.24 Å⁻¹.", "The search can still miss a lower structure. In 91 settled defects of a random sample, twelve further random starting structures at each charge that they held lowered the least energy at some Fermi level by over 0.1 eV in 11, in r²SCAN's first supercell. The median of those falls was 0.4 eV (17% of the gap), and the largest 1.9 eV. Counting unstable charges too, 27 of 424 states fell by over 0.1 eV. This record's search had one more round than was tested there, and how often that still misses a structure wasn't measured.", "To scale any error here, 0.1 eV is 4.3% of this crystal's gap in HSE06. The tests and other runs of ours that the methods' notes cite mostly used earlier builds of the programs."], "on r²SCAN": ["Aligned by the mean electrostatic potential, HSE06's valence-band top lies 0.29 eV below r²SCAN's, and its conduction-band bottom 0.08 eV above r²SCAN's, whose gap is 1.94 eV with the supercell's settings. Unless it is said below, a deep level stays put while those edges move, so its depth changes by that edge's shift.", "With r²SCAN, VASP also relaxed the states that are stable or nearly so in a larger supercell, of 96 atoms whose images lie 13.4 Å apart, and corrected them likewise. That changed their energies by +0.08 eV at +3, +0.13 eV at +2, +0.15 eV at +1 and +0.09 eV at 0. The results include those changes, while the structures and the relaxation that follows a capture are the first cell's. Any other charge takes the change of the nearest one that was repeated. Counting from the valence-band top, the first cell alone gave (+2/+1) at 0.57 eV; (+1/0) at 1.21 eV. A still larger cell might move the formation energy by up to as much again, either way.", "At a charge of +3, with three unpaired electrons and 86% of the atoms' spin on one Mo, it has 1 Ga at 2.61 Å, 3 Al at 2.63 Å and 6 P at 2.69 Å. At a charge of +2, with two unpaired electrons and 84% of the atoms' spin on one Mo, it has 1 Ga at 2.54 Å, 3 Al at 2.56 to 2.62 Å and 6 P at 2.66 to 2.77 Å. At a charge of +1, with one unpaired electron and 84% of the atoms' spin on one Mo, it has 1 Ga at 2.52 Å, 3 Al at 2.55 Å and 6 P at 2.70 to 2.76 Å. At a charge of 0, it has 1 Ga at 2.48 Å, 3 Al at 2.52 Å and 6 P at 2.73 Å.", "These energies put the crystal 3 meV per atom above its competing phases of other formulas, which is within the functional's error, so it is taken as level with them, which narrows the chemical potentials' range or fixes them. From its element at 0 K, whatever else that would form, it costs 0.47 eV less.", "At a charge of 0 the defect can capture a hole from the valence-band top, which frees 1.15 eV. The atoms then move, by 1.1 amu^½ Å in mass-weighted distance, and give 0.18 eV to phonons, so the emission peaks at 0.98 eV. Of that relaxation, 0.05 eV is the correction for the cell's size, mostly for the ions' polarisation beyond it. The motion and its forces are only those within the cell. By the forces that set off that motion, the phonons' mean energy is 41 meV, and so the Huang–Rhys factor is 4.3. That makes the band 0.20 eV wide at half its height in the cold, and 0.25 eV at 300 K. The two states' parabolas cross 1.3 eV up, which is the classical barrier to capture without light. Any error in HSE06's gap passes into these energies. Stiff modes rule the phonons' mean energy, so the Huang–Rhys factor is a lower bound. This isn't the light of a transition within Mo's own d or f shells, which wasn't calculated. In our tests of an earlier version of this method in GaN, emission peaks were 0.15 to 0.9 eV too low, or 4 to 26% of its gap.", "Where Mo has a partly filled d or f shell, its levels are less sure, since r²SCAN misplaces such a shell. No run was made at a negative charge, since the search stops where PBEsol shows no level of the defect's own for more electrons, so such a state isn't ruled out. That near the valence-band top, and at so high a charge, (+3/+2) may not lie in the gap at all, given the error of the correction for the cell's size.", "With the Fermi level at the valence-band top, the formation energy is 4.66 eV at a charge of +6, 3.54 eV at +5 and 2.72 eV at +4. By these runs those charges are never stable, and in a larger cell the defect may not keep them.", "The size correction reaches 2.3 eV in the first supercell, so the energy at a charge of +3 is less sure. The level (+3/+2) lies inside r²SCAN's own valence band, and would leave the gap if it moved with that edge to HSE06's.", "The chemical potentials rest on energies at 0 K in r²SCAN, by our DFT code, of the elements, the host and any competing phases, each relaxed within its symmetry and searched for lower magnetic states in small cells. Those phases were picked from lists of known and predicted crystals by earlier calculations and learned potentials' estimates, so one may have been missed. Unmeasured cells that seem to be only the host with a little of the guest weren't counted.", "The potentials depend on a compound of which our lists have no measured structure. If it isn't really so stable, the defect would usually cost less."], "on HSE06": ["Our DFT code then relaxed the perfect cell and seven of the defect's structures in HSE06, on the same lattice. The perfect cell's atoms hardly moved. The valence-band top and the gap of 2.31 eV are HSE06's by our DFT code for the crystal's own cell, whose atoms were relaxed likewise, but on a k-mesh and with its symmetry kept. That hardly changed the gap.", "At each structure's end our DFT code searched for a lower electronic state, with the net spin free. The atoms were held in that search, so it can miss a state that is lower only once they have moved. For the states that count it found none more than 0.03 eV lower.", "With r²SCAN, VASP also relaxed the states that are stable or nearly so in a larger supercell, of 96 atoms whose images lie 13.4 Å apart, and corrected them likewise. That changed their energies by +0.08 eV at +3, +0.13 eV at +2, +0.15 eV at +1 and +0.09 eV at 0. HSE06 wasn't run in that cell, and its energies at those charges are given the same changes. Any other charge takes the change of the nearest one that was repeated.", "As the Fermi level rises through the gap, the defect's charge goes from +2 to +1, then 0. (+2/+1) lies 0.56 eV above the valence-band top and 1.75 eV below the conduction-band bottom. (+1/0) lies 1.15 eV above the valence-band top and 1.15 eV below the conduction-band bottom. No negative state was found to be stable in the gap.", "Counting from the valence-band top, the study from r²SCAN's energies, in the same gap, has (+3/+2) at 0.05 eV; (+2/+1) at 0.59 eV; (+1/0) at 1.15 eV.", "At a charge of +2, with two unpaired electrons and 68% of the atoms' spin on one Mo, it has 3 Al at 2.56 to 2.64 Å, 1 Ga at 2.57 Å and 6 P at 2.65 to 2.74 Å. At a charge of +1, with one unpaired electron and 66% of the atoms' spin on one Mo, it has 1 Ga at 2.55 Å, 3 Al at 2.57 Å and 6 P at 2.67 to 2.74 Å. At a charge of 0, it has 1 Ga at 2.50 Å, 3 Al at 2.53 Å and 6 P at 2.71 Å.", "The defect's own relaxation in HSE06 gained 0.02 eV at +6, 0.02 eV at +5, 0.02 eV at +4, 0.02 eV at +3, 0.02 eV at +2, 0.01 eV at +1 and 0.01 eV at 0.", "At a charge of 0 the defect can capture a hole from the valence-band top, which frees 1.15 eV. The atoms then move, by 1.1 amu^½ Å in mass-weighted distance, and give 0.16 eV to phonons, so the emission peaks at 1.00 eV. Of that relaxation, 0.05 eV is the correction for the cell's size, mostly for the ions' polarisation beyond it. The motion and its forces are only those within the cell. By the forces that set off that motion, the phonons' mean energy is 45 meV, and so the Huang–Rhys factor is 3.5. That makes the band 0.20 eV wide at half its height in the cold, and 0.24 eV at 300 K. The two states' parabolas cross 1.6 eV up, which is the classical barrier to capture without light. Any error in HSE06's gap passes into these energies. Stiff modes rule the phonons' mean energy, so the Huang–Rhys factor is a lower bound. This isn't the light of a transition within Mo's own d or f shells, which wasn't calculated. This hybrid's light, as it's calculated here, wasn't checked against measurement.", "Where Mo has a partly filled d or f shell, its levels are less sure, since its starting structures and spins come from semilocal functionals, and a hybrid too can misplace such a shell. No run was made at a negative charge, since the search stops where PBEsol shows no level of the defect's own for more electrons, so such a state isn't ruled out."], "on DD-RSH-CAM": ["Our DFT code then relaxed the perfect cell and seven of the defect's structures in DD-RSH-CAM, on the same lattice. The perfect cell's atoms moved by up to 0.01 Å, which gained 0.01 eV, and the defect's structures were given the same moves beforehand. The valence-band top and the gap of 2.46 eV are DD-RSH-CAM's by our DFT code for the crystal's own cell, whose atoms were relaxed likewise, but on a k-mesh and with its symmetry kept. That widened the gap by 0.01 eV. DD-RSH-CAM's share of exact exchange falls from 100% at short range to 13% at long range, which is the inverse of the crystal's electronic permittivity, and is half way between at 0.4 Å.", "At each structure's end our DFT code searched for a lower electronic state, with the net spin free. The atoms were held in that search, so it can miss a state that is lower only once they have moved. For the states that count it found none more than 0.03 eV lower.", "With r²SCAN, VASP also relaxed the states that are stable or nearly so in a larger supercell, of 96 atoms whose images lie 13.4 Å apart, and corrected them likewise. That changed their energies by +0.08 eV at +3, +0.13 eV at +2, +0.15 eV at +1 and +0.09 eV at 0. DD-RSH-CAM wasn't run in that cell, and its energies at those charges are given the same changes. Any other charge takes the change of the nearest one that was repeated.", "As the Fermi level rises through the gap, the defect's charge goes from +3 to +2, then +1, then 0. (+3/+2) lies 0.15 eV above the valence-band top and 2.31 eV below the conduction-band bottom. (+2/+1) lies 0.70 eV above the valence-band top and 1.76 eV below the conduction-band bottom. (+1/0) lies 1.28 eV above the valence-band top and 1.18 eV below the conduction-band bottom. No negative state was found to be stable in the gap.", "Counting from the valence-band top, the study from r²SCAN's energies, in HSE06's gap of 2.3 eV, has (+3/+2) at 0.05 eV; (+2/+1) at 0.59 eV; (+1/0) at 1.15 eV. That puts (+3/+2) 2.25 eV, (+2/+1) 1.72 eV and (+1/0) 1.15 eV below HSE06's conduction-band bottom.", "At a charge of +3, with three unpaired electrons and 71% of the atoms' spin on one Mo, it has 1 Ga at 2.64 Å, 3 Al at 2.65 Å and 6 P at 2.67 Å. At a charge of +2, with two unpaired electrons and 71% of the atoms' spin on one Mo, it has 3 Al at 2.56 to 2.64 Å, 1 Ga at 2.58 Å and 6 P at 2.65 to 2.74 Å. At a charge of +1, with one unpaired electron and 69% of the atoms' spin on one Mo, it has 3 Al at 2.56 Å, 1 Ga at 2.56 Å and 6 P at 2.68 to 2.74 Å. At a charge of 0, it has 1 Ga at 2.51 Å, 3 Al at 2.52 Å and 6 P at 2.71 Å.", "The defect's own relaxation in DD-RSH-CAM gained 0.02 eV at +6, 0.01 eV at +5, 0.03 eV at +4, 0.03 eV at +3, 0.03 eV at +2, 0.02 eV at +1 and 0.01 eV at 0.", "At a charge of 0 the defect can capture a hole from the valence-band top, which frees 1.28 eV. The atoms then move, by 1.1 amu^½ Å in mass-weighted distance, and give 0.16 eV to phonons, so the emission peaks at 1.12 eV. Of that relaxation, 0.05 eV is the correction for the cell's size, mostly for the ions' polarisation beyond it. The motion and its forces are only those within the cell. By the forces that set off that motion, the phonons' mean energy is 45 meV, and so the Huang–Rhys factor is 3.7. That makes the band 0.20 eV wide at half its height in the cold, and 0.24 eV at 300 K. The two states' parabolas cross 1.9 eV up, which is the classical barrier to capture without light. Any error in DD-RSH-CAM's gap passes into these energies. Stiff modes rule the phonons' mean energy, so the Huang–Rhys factor is a lower bound. This isn't the light of a transition within Mo's own d or f shells, which wasn't calculated. This hybrid's light, as it's calculated here, wasn't checked against measurement.", "Where Mo has a partly filled d or f shell, its levels are less sure, since its starting structures and spins come from semilocal functionals, and a hybrid too can misplace such a shell. No run was made at a negative charge, since the search stops where PBEsol shows no level of the defect's own for more electrons, so such a state isn't ruled out. That near the valence-band top, and at so high a charge, (+3/+2) may not lie in the gap at all, given the error of the correction for the cell's size."]}, "run_times": ["HSE06 single point, with a search for lower states, in our DFT code, 2 runs (48 to 49 atoms): 61 to 292 s each on 8 vCPUs (AMD EPYC, Intel Xeon).", "HSE06 relaxation, with a search for lower states, in our DFT code, 8 runs (48 to 49 atoms): 26 to 678 s each on 8 vCPUs (AMD EPYC, Intel Xeon).", "HSE06 band edges of the host in our DFT code (8 atoms): 6 s on 16 vCPUs (AMD EPYC).", "HSE06 relaxation of the host's own cell in our DFT code (8 atoms): 13 s on 8 vCPUs (AMD EPYC).", "HSE06 band edges of the host in our DFT code (8 atoms): 11 s on 8 vCPUs (AMD EPYC).", "DD-RSH-CAM single point, with a search for lower states, in our DFT code, 2 runs (48 to 49 atoms): 70 to 373 s each on 8 vCPUs (AMD EPYC).", "DD-RSH-CAM relaxation, with a search for lower states, in our DFT code, 8 runs (48 to 49 atoms): 40 to 549 s each on 8 vCPUs (AMD EPYC, Intel Xeon).", "DD-RSH-CAM band edges of the host in our DFT code (8 atoms): 5 s on 16 vCPUs (AMD EPYC).", "DD-RSH-CAM relaxation of the host's own cell in our DFT code (8 atoms): 17 s on 8 vCPUs (AMD EPYC).", "DD-RSH-CAM band edges of the host in our DFT code (8 atoms): 25 s on 8 vCPUs (Intel Xeon).", "HSE06 single point of a reference in our DFT code (1 atoms): 11 s on 8 vCPUs (AMD EPYC).", "r²SCAN single point, with a search for lower states, in our DFT code, 5 runs (48 to 49 atoms): 29 to 177 s each on 8 vCPUs (AMD EPYC, Intel Xeon).", "r²SCAN single point of a reference in our DFT code (1 atoms): 4 s on 8 vCPUs (AMD EPYC).", "G₀W₀ of the host in our DFT code (8 atoms): 7 s on 16 vCPUs (AMD EPYC).", "G₀W₀ of a doped supercell in our DFT code (49 atoms): 33 s on 16 vCPUs (AMD EPYC)."]}